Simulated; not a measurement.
{"formula": "MnSnO3", "space_group": "R-3c", "property": "band gap", "method": {"name": "HSE06, without phonons or spin–orbit coupling, but for the values that name the coupling", "program": "dft", "known_error": "In our tests on eight chalcogenides of divalent manganese, HSE06 missed the measured gap by 0.3 eV on average, and was about 1 eV too narrow in the one oxide."}, "notes": ["Whether the gap is direct is judged in the zone of the magnetic cell, which is twice as large as the crystal's primitive cell and folds its bands.", "Excitations within a partly filled d shell can absorb light far below this gap.", "That is with the moments along c, and is only an estimate, since a magnet's band edges may be other states in the two methods.", "The remaining notes are on the crystal's structure and ground state.", "r²SCAN+U can choose the wrong magnetic order, or give one to a crystal that really has none."], "caution": "The crystal's structure or ground state is in some doubt; see the notes after the results.", "values": {"band_gap_eV": 2.51, "gap_type": "direct", "least_direct_gap_eV": 2.51, "band_gap_with_spin_orbit_eV": 2.5, "sizes_of_the_largest_moments_within_atomic_spheres_μB": {"Mn": 4.11}}, "structure": {"cell": {"a": 5.443, "c": 13.819}, "sites": [["Mn", "6a", 0, 0, 0.25], ["Sn", "6b", 0, 0, 0], ["O", "18e", 0.3757, 0, 0.25]], "relaxed_in": "r²SCAN+U (U = 1.7 eV on Mn)", "starting_structure": "a calculated one from the Open Quantum Materials Database"}, "ground_state": {"method": "r²SCAN+U", "program": "dft", "energy_above_hull_meV_per_atom": 51, "band_gap_eV": 1.64, "band_gap_with_spin_orbit_eV": 1.63, "magnetic_order": "antiferromagnetic"}, "notes_on_the_results": {"notes": ["The gap with spin–orbit coupling is HSE06's, less the 0.01 eV that the coupling takes from the gap in r²SCAN+U on this structure.", "The remaining notes are on the crystal's structure and ground state.", "Another structure of this formula, a measured one (COD 1004021) in space group R-3, lies 49 meV per atom below the crystal."]}, "run_times": {"this_property": ["HSE06 single point with band energies (20 atoms, 32 k-points, bands at 1 k-point, spin-polarised): 54 s on 16 vCPUs (Intel Xeon)."]}}